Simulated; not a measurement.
{"formula": "Sr2Pd5Au5", "space_group": "Pmmm", "property": "relaxed structure and formation energy", "method": {"name": "r²SCAN", "program": "dft", "known_error": "On alloys and other crystals with few anions or none in our tests, it missed measured formation enthalpies by 0.05 eV per atom and volumes by 1.5% on average. Its competing phases and elements may have used any of our builds. Put on one zero, their energies agreed within 0.13 meV per atom in nine of ten, but about one magnetic run in fifty ended in another state."}, "notes": ["A learned potential took the relaxation's first steps, and DFT finished it. No distortion of lower symmetry was looked for, except any that an order of spins or orbitals brings, so the crystal may be unstable against one.", "The values with spin–orbit coupling rest on a further run, with no atom moved. All the others leave it out.", "The hull is built from a list of measured and predicted phases of these elements, in the same method. Most of those were relaxed by a learned potential and then loosely by DFT, which in a few left the potential's cell as it was.", "In our tests the cohesive energies of 22 transition metals missed by 0.4 eV per atom on average, and a compound carries its elements' errors in proportion.", "The states at the Fermi level are averaged over about 0.1 eV.", "A label such as Sr1 counts that element's sites, in the structure's order.", "The formation energy is relative to fcc Sr (ferromagnetic in r²SCAN, unlike the real metal; the moments lower that metal by about 8 meV per Sr atom), fcc Pd (ferromagnetic in r²SCAN, unlike the real metal; the moments lower that metal by about 10 meV per Pd atom) and fcc Au.", "Our list of phases has no other structure of this formula, so none was compared."], "structure": {"cell": {"a": 4.474, "b": 5.543, "c": 9.647}, "sites": [["Sr", "1a", 0, 0, 0], ["Sr", "1g", 0, 0.5, 0.5], ["Pd", "1d", 0.5, 0, 0.5], ["Pd", "4v", 0.5, 0.2492, 0.2512], ["Au", "1f", 0.5, 0.5, 0], ["Au", "2q", 0, 0, 0.3335], ["Au", "2r", 0, 0.5, 0.1739]], "relaxed_in": "r²SCAN", "before_relaxation": {"source": "a calculated one from the Alexandria database", "space_group": "Pmmm", "cell": {"a": 4.523, "b": 5.593, "c": 9.744}, "sites": [["Sr", "1a", 0, 0, 0], ["Sr", "1g", 0, 0.5, 0.5], ["Pd", "1d", 0.5, 0, 0.5], ["Pd", "4v", 0.5, 0.2493, 0.2514], ["Au", "1f", 0.5, 0.5, 0], ["Au", "2q", 0, 0, 0.3332], ["Au", "2r", 0, 0.5, 0.1742]]}}, "values": {"formation_energy_eV_per_atom": -0.541, "energy_above_hull_meV_per_atom": 0, "cohesive_energy_eV_per_atom": 3.97, "band_gap_eV": 0.0, "states_at_fermi_level_per_eV_per_atom": 0.32, "unenhanced_sommerfeld_coefficient_mJ_per_K2_per_mol_of_atoms": 0.75, "density_g_per_cm3": 11.74, "volume_Å3_per_atom": 19.94, "magnetic_order": "none", "formation_energy_with_spin_orbit_eV_per_atom": -0.542, "band_gap_with_spin_orbit_eV": 0.0, "states_at_fermi_level_with_spin_orbit_per_eV_per_atom": 0.34, "dimensions_of_bonding": 3, "is_polar": false, "nearest_neighbours_Å": {"Pd–Au": 2.74, "Sr–Au": 3.15}, "neighbours": {"Sr1": "10 Au (2 at 3.22, 4 at 3.24 and 4 at 3.56 Å) and 8 Pd at 3.58 Å", "Sr2": "6 Au (2 at 3.15 and 4 at 3.20 Å) and 12 Pd at 3.56 Å", "Pd1": "4 Au at 2.75 Å, 4 Pd at 2.77 Å and 4 Sr at 3.56 Å [icosahedron]", "Pd2": "5 Au (2 at 2.74, 2 at 2.75 and 1 at 2.79 Å), 3 Pd (1 at 2.76, 1 at 2.77 and 1 at 2.78 Å) and 4 Sr (2 at 3.56 and 2 at 3.58 Å) [icosahedron]", "Au1": "4 Pd at 2.79 Å, 4 Au at 2.80 Å and 4 Sr at 3.56 Å [icosahedron]", "Au2": "6 Pd at 2.75 Å, 3 Au (2 at 3.17 and 1 at 3.21 Å) and 3 Sr (2 at 3.20 and 1 at 3.22 Å)", "Au3": "4 Pd at 2.74 Å, 5 Au (2 at 2.80, 2 at 3.17 and 1 at 3.35 Å) and 3 Sr (1 at 3.15 and 2 at 3.24 Å)"}, "lowest_mixture_of_other_formulas": [{"formula": "SrPd2Au3", "space_group": "P6/mmm", "share_of_atoms": 0.5, "formation_energy_eV_per_atom": -0.543, "structure_is_by_analogy": true}, {"formula": "SrPd3Au2", "space_group": "P6/mmm", "share_of_atoms": 0.5, "formation_energy_eV_per_atom": -0.519, "structure_is_from": "OQMD"}], "energy_above_that_mixture_meV_per_atom": -10}, "notes_on_the_results": {"notes": ["The relaxed crystal is itself among the listed phases, one from Alexandria.", "No lower state came from starting with parallel spins."]}, "run_times": {"relaxation_and_ground_state": ["The learned potential PET-MAD, first guess at the structure, which DFT may not use (12 atoms): 17 s on 4 vCPUs (Intel Xeon).", "r²SCAN single point, 4 runs (12 atoms): from 13 s (144 k-points, light settings) to 27 s (144 k-points, spin-polarised, light settings) on 4 vCPUs (AMD EPYC), summing to 80 s.", "r²SCAN single point (12 atoms, 378 k-points): 13 s on 16 vCPUs (AMD EPYC).", "r²SCAN relaxation, 2 runs (12 atoms, 4 steps): 11 s (168 k-points) and 17 s (378 k-points) on 16 vCPUs (AMD EPYC).", "r²SCAN single point with band energies (12 atoms, 180 k-points, bands at 192 k-points): 18 s on 16 vCPUs (AMD EPYC).", "r²SCAN single point with density of states (12 atoms, 96 k-points, 768-point k-mesh for the density of states): 12 s on 16 vCPUs (AMD EPYC).", "r²SCAN+SOC single point with density of states (12 atoms, 96 k-points, 768-point k-mesh for the density of states): 50 s on 16 vCPUs (AMD EPYC).", "Together these used 39 vCPU-minutes."]}}